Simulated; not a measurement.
{"formula": "Tl3VCl6", "space_group": "P2_1/c", "property": "band gap", "method": {"name": "HSE06, without phonons or spin–orbit coupling, but for the values that name the coupling", "program": "dft", "known_error": "In our tests on 44 magnetic insulators of 3d metals, HSE06 missed the measured gap, mostly an edge of absorption, by 0.7 eV on average, and was usually too wide."}, "notes": ["Excitations within a partly filled d shell can absorb light far below this gap.", "That is with the moments along c, and is only an estimate, since a magnet's band edges may be other states in the two methods.", "Coordinates of k are in the reciprocal axes of the conventional cell.", "The remaining notes are on the crystal's structure and ground state.", "r²SCAN+U+rVV10 can choose the wrong magnetic order, or give one to a crystal that really has none."], "caution": "The crystal's structure or ground state is in some doubt; see the notes after the results.", "values": {"band_gap_eV": 2.57, "gap_type": "direct", "valence_top_at": "zone-boundary point k = (0.5, 0, 0)", "conduction_bottom_at": "zone-boundary point k = (0.5, 0, 0)", "least_direct_gap_eV": 2.57, "band_gap_with_spin_orbit_eV": 2.55, "sizes_of_the_largest_moments_within_atomic_spheres_μB": {"V": 1.76}}, "structure": {"cell": {"a": 6.808, "b": 8.02, "c": 11.843, "beta": 120.17}, "sites": [["Tl", "2a", 0, 0, 0], ["Tl", "4e", 0.2012, 0.084, 0.7486], ["V", "2d", 0.5, 0, 0.5], ["Cl", "4e", 0.1689, 0.1483, 0.4673], ["Cl", "4e", 0.2944, 0.7422, 0.4362], ["Cl", "4e", 0.4006, 0.0532, 0.2784]], "relaxed_in": "r²SCAN+U+rVV10 (U = 1 eV on V)", "starting_structure": "a calculated one from the Alexandria database"}, "ground_state": {"method": "r²SCAN+U+rVV10", "program": "dft", "energy_above_hull_meV_per_atom": 19, "band_gap_eV": 1.23, "band_gap_with_spin_orbit_eV": 1.21, "magnetic_order": "ferromagnetic", "kind_of_order_is_decided_in_this_method": false}, "notes_on_the_results": {"notes": ["Both edges belong to the majority spin.", "The conduction bands are as low at a point near k = (0.33, 0, −0.67), to within 0.01 eV.", "The gap with spin–orbit coupling is HSE06's, less the 0.02 eV that the coupling takes from the gap in r²SCAN+U+rVV10 on this structure.", "The remaining notes are on the crystal's structure and ground state.", "The magnetic order is undecided, since the lowest states are too close to rank with confidence.", "The gap depends on the order: in r²SCAN+U+rVV10 and on the same k-points, another state, with opposed spins and no net moment, has a gap that is 0.17 eV wider."]}, "run_times": {"this_property": ["HSE06 single point with band energies (20 atoms, 12 k-points, bands at 8 k-points, spin-polarised): 2.1 min on 16 vCPUs (Intel Xeon)."]}}